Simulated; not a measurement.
{"formula": "SrAgGa2", "space_group": "R-3m", "property": "Bader charges", "method": {"name": "r²SCAN, with Bader's analysis of the density", "program": "our DFT code", "known_error": "In our tests on over 100 crystals, our DFT code's and VASP's mean charges of an element differed by 0.01 e in the median, and by about 0.3 e at most, in perchlorates, where our DFT code's match a calculation with all the electrons."}, "notes": ["A Bader charge is not an oxidation state: in a salt it's usually smaller, and in an alloy it also counts how the atoms share the space.", "Our own script averages the atoms' charges, and gives any maximum of the density on a bond between two like atoms of a non-metal or metalloid to those atoms.", "Electrons between the atoms, as in an electride, count as an atom's unless the density has a maximum there."], "values": {"mean_charges_e": {"Sr": 1.38, "Ag": -0.6, "Ga": -0.39}, "mean_basin_volumes_Å3": {"Sr": 21.2, "Ag": 24.3, "Ga": 25.2}}, "structure": {"cell": {"a": 4.422, "c": 16.997}, "sites": [["Sr", "3a", 0, 0, 0], ["Ag", "3b", 0, 0, 0.5], ["Ga", "6c", 0, 0, 0.2087]], "relaxed_in": "r²SCAN", "starting_structure": "a calculated one from the Alexandria database"}, "ground_state": {"method": "r²SCAN", "program": "our DFT code", "energy_above_hull_meV_per_atom": 100, "magnetic_order": "none"}, "run_times": {"this_property": ["Our DFT code, r²SCAN single point with Bader charges (4 atoms, 2,560 k-points): 43 s on 4 vCPUs (Intel Xeon)."]}}